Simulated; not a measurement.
{"formula": "Sr2Au2SbAs", "space_group": "P-6m2", "property": "electron–phonon coupling and superconductivity", "method": {"name": "An attempt at harmonic phonons and their coupling to the electrons by linear response in PBEsol, with spin–orbit coupling, and then at the isotropic Eliashberg equations, with an assumed μ* of 0.13, the conventional value (arXiv:cond-mat/9604124), which we take at the phonons' root mean square energy", "program": "dft"}, "notes": ["The second relaxation and the linear response have no dispersion forces.", "The second relaxation has no spin–orbit coupling.", "It's in PBEsol since we don't run r²SCAN's linear response with spin–orbit coupling."], "caution": "Some of these results are doubtful; see the notes after them.", "structure": {"cell": {"a": 4.594, "c": 8.553}, "sites": [["Sr", "2g", 0, 0, 0.2403], ["Au", "1c", "1/3", "2/3", 0], ["Au", "1f", "2/3", "1/3", 0.5], ["Sb", "1d", "1/3", "2/3", 0.5], ["As", "1e", "2/3", "1/3", 0]], "relaxed_in": "r²SCAN+rVV10", "starting_structure": "a calculated one from the Open Quantum Materials Database"}, "values": {"electron_phonon_coupling_lambda": null, "superconducting_temperature_K": null}, "ground_state": {"method": "r²SCAN+rVV10", "program": "dft", "energy_above_hull_meV_per_atom": 18, "magnetic_order": "none"}, "notes_on_the_results": {"notes": ["No value is given. It is a semimetal or a poor metal, with a plasma energy of 1.0 eV in PBEsol, whose few carriers depend too much on the functional and the mesh.", "The run's numbers follow all the same. They may be far off.", "The DFT code relaxed the crystal again in PBEsol, where its volume is 1.3% smaller. Linear response gave its harmonic phonons and their coupling to the electrons, with spin–orbit coupling, on a mesh that stands for a supercell 14 Å wide. The electrons' smearing of 0.4 eV, with which the phonons were calculated, can hide a weak charge-density wave. For the sums over the Fermi surface, the phonons and their coupling were interpolated onto a much denser mesh.", "Coupling: λ = 0.07, with 0.05 states per eV per atom at PBEsol's Fermi level. The phonons that couple have a logarithmic mean of 10.7 meV and a root mean square of 14.6 meV, so λ⟨ω²⟩ = 15 meV². That product goes inversely as the mass of the atoms that move, so it weighs light atoms most, and compares the strength of scattering only between crystals of like masses. The highest phonon is 24.8 meV.", "Phonons under 14.7 meV give half of λ. By wavevector, the 3% of the zone that couples most strongly gives half. The three lowest of the 18 branches give 14%. By the atoms that move, Sr gives 0.02, Au gives 0.02, Sb gives 0.01 and As gives 0.01.", "Transition: the isotropic Eliashberg equations give none down to 0.1 K with an assumed repulsion of μ* = 0.13, or even 0.10.", "The coupling makes the electrons 1 + λ = 1.07 times as heavy, and with that their heat capacity over the temperature is γ = 0.76 mJ/(mol K²) per formula unit. The bands alone give a plasma energy of E = 1.0 eV and a Fermi speed of v = 0.42 × 10⁶ m/s, in the mean over directions. With no isotropic transition, no gap, penetration depth or coherence length is given.", "With an eighth of the points on the mesh for the Fermi surface, λ comes out 3% lower. The full mesh's density of states is within 3% of the converged one. The phonons' own mesh wasn't refined. At q = (0.5, 0, 0) and q = (0.5, 0, 0.5) in the reciprocal axes of the cell that is given, where a distortion would double the primitive cell, the phonons are merely interpolated, so an instability there could be missed."], "on_the_method": {"known_error": "In our tests on 11 heavy superconductors it gave 0.4 to 3.4 times the measured transition temperatures, and typically 0.8 times. Those runs had passed the checks that this one failed."}}, "run_times": {"this_property": ["PBEsol single point, 2 runs (6 atoms): 6 s (75 k-points) and 10 s (726 k-points) on 4 vCPUs (Intel Xeon).", "PBEsol relaxation, 2 runs (6 atoms): 16 s (320 k-points, 4 steps) and 18 s (196 k-points, 5 steps) on 4 vCPUs (Intel Xeon).", "PBEsol+SOC DFPT electron–phonon coupling with its ground state, Boltzmann resistivity and Eliashberg equations (6 atoms, 144 k-points, 18-point q-mesh, 3,888-point fine k- and q-mesh): 48 min on 60 vCPUs (Intel Xeon).", "Together these used 48 vCPU-hours."]}}